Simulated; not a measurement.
{"formula": "Sr2IrAu3Ge4", "space_group": "P-4m2", "property": "Bader charges", "method": {"name": "r²SCAN, with Bader's analysis of the density", "program": "our DFT code", "known_error": "In our tests on over 100 crystals, our DFT code's and VASP's mean charges of an element differed by 0.01 e in the median, and by about 0.3 e at most, in perchlorates, where our DFT code's match a calculation with all the electrons."}, "notes": ["Sites are numbered by element in the order of the structure's list, and are given only where an element's atoms differ by 0.05 e or more.", "A Bader charge is not an oxidation state: in a salt it's usually smaller, and in an alloy it also counts how the atoms share the space.", "Our own script averages the atoms' charges, and gives any maximum of the density on a bond between two like atoms of a non-metal or metalloid to those atoms.", "Electrons between the atoms, as in an electride, count as an atom's unless the density has a maximum there.", "The values leave out spin–orbit coupling."], "values": {"mean_charges_e": {"Sr": 1.44, "Ir": -0.88, "Au": -0.88, "Ge": 0.16}, "charges_of_unlike_sites_e": {"Au1": -0.69, "Au2": -0.97, "Ge1": 0.11, "Ge2": 0.1, "Ge3": 0.21}, "mean_basin_volumes_Å3": {"Sr": 18.3, "Ir": 24.1, "Au": 24.9, "Ge": 18.2}}, "structure": {"cell": {"a": 4.428, "c": 10.612}, "sites": [["Sr", "2g", 0, 0.5, 0.2475], ["Ir", "1a", 0, 0, 0], ["Au", "1b", 0.5, 0.5, 0], ["Au", "2g", 0, 0.5, 0.6373], ["Ge", "1c", 0.5, 0.5, 0.5], ["Ge", "1d", 0, 0, 0.5], ["Ge", "2g", 0, 0.5, 0.8803]], "relaxed_in": "r²SCAN", "starting_structure": "a calculated one from the Alexandria database"}, "ground_state": {"method": "r²SCAN", "program": "our DFT code", "energy_above_hull_meV_per_atom": 73, "magnetic_order": "none"}, "run_times": {"this_property": ["Our DFT code, r²SCAN single point with Bader charges (10 atoms, 512 k-points): 39 s on 4 vCPUs (AMD EPYC)."]}}